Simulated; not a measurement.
{"formula": "C4H12BrN", "space_group": "P4/nmm", "property": "band gap", "method": {"name": "HSE06, without phonons or spin–orbit coupling, but for the values that name the coupling", "program": "dft", "known_error": "In our tests on crystals of molecules or rare-gas atoms, HSE06's gap was 2 to 4.6 eV narrower than our G₀W₀'s and 3.8 narrower than one measured band gap, though 0.3 above one edge of absorption."}, "notes": ["The change that spin–orbit coupling makes to the gap is from HSE06 made self-consistent with it."], "values": {"band_gap_eV": 6.13, "gap_type": "indirect", "valence_top_at": "A", "conduction_bottom_at": "Γ", "least_direct_gap_eV": 6.16, "least_direct_gap_at": "Γ", "band_gap_with_spin_orbit_eV": 5.99, "gap_type_with_spin_orbit": "indirect, but nearly direct", "least_direct_gap_with_spin_orbit_eV": 6.02}, "structure": {"origin_choice": 2, "cell": {"a": 7.547, "c": 5.385}, "sites": [["C", "8i", 0.25, 0.5892, 0.1614], ["H", "8i", 0.25, 0.0274, 0.0423], ["H", "16k", 0.0929, 0.6313, 0.7238], ["N", "2a", 0.75, 0.25, 0], ["Br", "2c", 0.25, 0.25, 0.6215]], "relaxed_in": "r²SCAN+rVV10", "starting_structure": "a measured one from the Crystallography Open Database"}, "ground_state": {"method": "r²SCAN+rVV10", "program": "dft", "energy_above_hull_meV_per_atom": 104, "band_gap_eV": 5.35, "magnetic_order": "none"}, "run_times": {"this_property": ["HSE06 single point (36 atoms, 16 k-points): 18 s on 16 vCPUs (Intel Xeon).", "r²SCAN+SOC single point with band energies (36 atoms, 24 k-points, with a search for the band edges over many further k-points): 11 s on 16 vCPUs (Intel Xeon).", "HSE06+SOC single point (36 atoms, 16 k-points): 28 s on 16 vCPUs (AMD EPYC).", "r²SCAN single point (36 atoms, 45 k-points): 8 s on 4 vCPUs (Intel Xeon).", "r²SCAN single point (36 atoms, 175 k-points): 7 s on 16 vCPUs (Intel Xeon).", "r²SCAN single point with band energies (36 atoms, 45 k-points, bands at 39 k-points): 4 s on 16 vCPUs (AMD EPYC).", "r²SCAN single point with band energies (36 atoms, 45 k-points, bands at 12 k-points): 10 s on 4 vCPUs (Intel Xeon).", "Together these used 19 vCPU-minutes."]}}